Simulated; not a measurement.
{"formula": "Th3Co3Sb4", "space_group": "I-43d", "property": "magnetic moments under pressure", "method": {"name": "r²SCAN, from cells of slightly less and more volume with the shape and atoms relaxed, at 0 K", "program": "dft", "known_error": "In our tests of r²SCAN on three strongly magnetic metals, the net moment's fall with pressure was within 12% of the measured one in two of them, but three times too small in YFe₂, and in 29 crystals whose d ln m/d ln V was 1 or more, another meta-GGA found no magnetic order in half, and typically differed by a factor of two in the rest."}, "notes": ["The values leave out spin–orbit coupling.", "The remaining notes are on the crystal's structure and ground state.", "r²SCAN puts the magnetic metals Cr, Fe and Co too low in energy beside many of their compounds, so one that has been made can seem unstable, most of all where that element is among its competing phases.", "r²SCAN can give a metal moments that are too large, or that the real one lacks, and can choose the wrong order."], "caution": "Some of these results are doubtful; see the notes after them.", "values": {"log_moment_slope_with_log_volume": 3.16, "hydrostatic_bulk_modulus_GPa": 95.2}, "structure": {"cell": {"a": 9.637}, "sites": [["Th", "12a", 0.375, 0, 0.25], ["Co", "12b", 0.875, 0, 0.25], ["Sb", "16c", 0.0768, 0.0768, 0.0768]], "relaxed_in": "r²SCAN", "starting_structure": "a measured one from the Crystallography Open Database"}, "ground_state": {"method": "r²SCAN", "program": "dft", "energy_above_hull_meV_per_atom": 67, "magnetic_order": "ferromagnetic"}, "notes_on_the_results": {"notes": ["With 2% less and more volume (steps of 0.02 in ln V), and the shape and atoms relaxed, in the same magnetic order, the pressure changes by +2.00 and −1.81 GPa, which is a bulk modulus of 95.2 GPa.", "The integral of the spin density's size, which is 0.45 μB per atom, changes by −6.16% when squeezed and by +6.48% when stretched, so d ln m/d ln V is 3.16. The net moment doesn't change.", "Its elastic constants didn't settle whether the structure is mechanically stable, and these results are for it with its symmetry kept."]}, "run_times": {"this_property": ["r²SCAN relaxation in a fixed cell, 3 runs (20 atoms, 6×6×6 k-mesh, spin-polarised): from 42 s (1 step) to 66 s (2 steps) on 16 vCPUs (AMD EPYC), summing to 2.9 min."]}}